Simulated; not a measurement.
{"formula": "Ni(IO3)2·2H2O", "space_group": "Pbca", "property": "orbital make-up of the electronic states", "method": {"name": "r²SCAN+rVV10, with Löwdin's projections of the states", "program": "our DFT code", "known_error": "In our tests on 61 crystals, our DFT code and VASP agreed within 0.05 eV on a centre and 1 point on a share nine times in ten, but another choice of orbitals often changes a share by 10 to 60% of itself, and typically moves a centre by 0.1 eV, or by 0.3 for an early metal's d and 0.7 for a metal's p."}, "notes": ["Our DFT code projects the states on free atoms' orbitals, made orthogonal by Löwdin's method, and our own script averages over energy, so counts and shares are approximate.", "A shell's centre is the mean energy of the middle 80% of its filled states, over all its element's atoms, and its marks are the means around their 10% and 90% points. Its count includes its share of the bonds, so a formally empty shell has one too.", "What a shell has below the lowest energy that is counted, as in the 2s bands of N, O and F, is left out, so its count can be short.", "Energies are from the valence-band top, and states are counted down to −12 eV. A shell may have gaps between its marks, so its centre is a mean and needn't be a level. Weight in a distant band can pull a mark far out, and the centre too.", "The shares of the highest filled and the lowest empty state are means over any states that are degenerate with them. Those within 0.3 eV can differ, since a flatter band nearby can outweigh that state.", "The rest of the states lies in shells that aren't named, such as most elements' outer s, or in no orbital, as between the atoms. Most metals' empty p shells aren't projected on, so their neighbours' counts and shares take in part of that weight.", "These states are calculated without spin–orbit coupling, which would split I 5p.", "The remaining notes are on the crystal's structure and ground state.", "Without a U, the gap in r²SCAN+rVV10 of a compound with moments on an open d shell can be several times too narrow.", "r²SCAN+rVV10 can choose the wrong magnetic order, or give one to a crystal that really has none."], "values": {"filled_shells": {"Ni 3d": {"electrons_per_atom": 8.2, "centre_eV": -1.21, "lower_mark_eV": -4.4, "upper_mark_eV": -0.1}, "H 1s": {"electrons_per_atom": 0.4, "centre_eV": -7.74, "lower_mark_eV": -8.3, "upper_mark_eV": -4.7}, "I 5p": {"electrons_per_atom": 2.2, "centre_eV": -5.97, "lower_mark_eV": -7.4, "upper_mark_eV": -2.8}, "O 2p": {"electrons_per_atom": 4.9, "centre_eV": -3.74, "lower_mark_eV": -7.3, "upper_mark_eV": -1.7}}, "shares_within_0.3_eV_of_the_valence_band_top_percent": {"Ni 3d": 72, "O 2p": 25, "I 5p": 1, "the rest": 2}, "shares_within_0.3_eV_of_the_conduction_band_bottom_percent": {"I 5p": 56, "O 2p": 27, "Ni 3d": 2, "the rest": 14}, "shares_of_the_highest_filled_state_percent": {"Ni 3d": 66, "O 2p": 32, "the rest": 2}, "shares_of_the_lowest_empty_state_percent": {"I 5p": 58, "O 2p": 27, "Ni 3d": 2, "the rest": 14}}, "structure": {"cell": {"a": 6.508, "b": 9.049, "c": 11.988}, "sites": [["Ni", "4a", 0, 0, 0], ["H", "8c", 0.2491, 0.1053, 0.145], ["H", "8c", 0.2257, 0.0669, 0.6474], ["I", "8c", 0.2149, 0.7252, 0.8649], ["O", "8c", 0.0527, 0.2104, 0.9492], ["O", "8c", 0.1725, 0.2222, 0.7266], ["O", "8c", 0.1758, 0.5761, 0.3719], ["O", "8c", 0.2587, 0.0182, 0.0971]], "relaxed_in": "r²SCAN+rVV10", "starting_structure": "a calculated one from the Materials Project"}, "ground_state": {"method": "r²SCAN+rVV10", "program": "our DFT code", "energy_above_hull_meV_per_atom": 0, "magnetic_order": "antiferromagnetic"}, "run_times": {"this_property": ["Our DFT code, r²SCAN+rVV10 single point with density of states (60 atoms, 36 k-points, 270-point k-mesh for the density of states, spin-polarised): 5.3 min on 16 vCPUs (AMD EPYC)."]}}